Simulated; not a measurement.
{"formula": "ZrSiS0.25Se0.75", "space_group": "P4/nmm", "property": "random alloy", "of": {"alloy": "ZrSiS1-xSex", "x": 0.75}, "method": {"name": "r²SCAN on a special quasirandom cell of 60 atoms, at 0 K and without the entropy of mixing", "program": "The DFT code, and icet 4.0 for the arrangement", "known_error": "We have no test on such alloys, and in our tests on eight alloys of two metals, the mixing energy missed the measured or fitted one by 17 meV per atom on average, and by 48 in Cu–Au."}, "notes": ["Neither end member was found to have moments, and the cell was calculated without spin.", "The distances are means over each shared site's 4 nearest atoms."], "structure": {"origin_choice": 2, "cell": {"a": 3.594, "c": 8.511}, "sites": [["Zr", "2c", 0.25, 0.25, 0.2541], ["Si", "2a", 0.75, 0.25, 0], [{"S": 0.25, "Se": 0.75}, "2c", 0.25, 0.25, 0.6278]], "relaxed_in": "r²SCAN", "starting_structure": "one between the relaxed ZrSiS and ZrSiSe, both begun in the structure of ZrSiS, which is a measured one from the Crystallography Open Database"}, "values": {"mixing_energy_meV_per_atom": 6.3, "interaction_parameter_eV_per_shared_site": 0.1, "formation_energy_eV_per_atom": -1.236, "density_g_per_cm3": 5.63, "volume_Å3_per_atom": 18.33, "volume_above_vegards_law_percent": -0.2, "mean_nearest_neighbour_distances_Å": {"Zr–S": 2.67, "Zr–Se": 2.75}}, "ground_state": {"method": "r²SCAN", "program": "dft", "energy_above_hull_meV_per_atom": 6}, "notes_on_the_results": {"notes": ["The mixing energy takes the end members on the cell's own k-points, and would be 6.5 meV per atom with them on their usual meshes. In our tests on small cells of metals, the k-points left errors of up to 4 meV per atom in the mixing energy.", "The structure is the supercell's average, in ZrSiS's symmetry, and the atoms lie up to 0.09 Å from its sites. A learned potential took the relaxation's first steps, and DFT finished it.", "The formation energy is relative to ω-Zr (lower in r²SCAN than its usual form), diamond Si, orthorhombic S₈ and trigonal Se."]}, "run_times": {"this_property": ["r²SCAN single point, 5 runs (6 atoms): from 5 s (294 k-points, light settings) to 10 s (100 k-points, spin-polarised) on 4 vCPUs (AMD EPYC), summing to 38 s.", "r²SCAN relaxation (6 atoms, 384 k-points, 5 steps): 12 s on 4 vCPUs (AMD EPYC).", "r²SCAN single point with band energies, 3 runs (6 atoms, 432 k-points): from 6 s (bands at 10 k-points) to 12 s (bands at 205 k-points) on 4 vCPUs (AMD EPYC), summing to 26 s.", "r²SCAN single point with band energies (6 atoms, 432 k-points, bands at 620 k-points): 11 s on 16 vCPUs (AMD EPYC).", "The learned potential PET-MAD, first guess at the structure, which DFT may not use (6 atoms): 16 s on 4 vCPUs (AMD EPYC).", "r²SCAN single point, 10 runs (6 atoms): from 6 s (294 k-points, light settings) to 20 s (1,080 k-points) on 4 vCPUs (AMD EPYC), summing to 1.7 min.", "r²SCAN single point (60 atoms, 108 k-points): 2.5 min on 16 vCPUs (AMD EPYC).", "r²SCAN relaxation, 3 runs (6 atoms): from 13 s (128 k-points, 6 steps) to 23 s (384 k-points, 7 steps) on 4 vCPUs (AMD EPYC), summing to 55 s.", "r²SCAN relaxation (60 atoms, 48 k-points, 6 steps): 2.4 min on 16 vCPUs (AMD EPYC).", "r²SCAN single point with band energies, 3 runs (6 atoms, 384 k-points): from 9 s (bands at 48 k-points) to 10 s (bands at 57 k-points) on 4 vCPUs (AMD EPYC), summing to 29 s.", "r²SCAN single point with band energies (6 atoms, 384 k-points, bands at 552 k-points): 9 s on 16 vCPUs (AMD EPYC).", "The learned potential PET-MAD, relaxations of the shaken end members, with the choice of their supercell, 2 runs: 22 s (60 atoms) and 59 s (120 atoms) on 4 vCPUs (AMD EPYC).", "HSE06 single point with band energies, 2 runs (6 atoms, bands at 6 k-points): 11 s (144 k-points) and 15 s (128 k-points) on 16 vCPUs (AMD EPYC).", "icet and the learned potential PET-MAD, search for a special quasirandom structure, and its relaxation to start DFT from (60 atoms): 31 s on 4 vCPUs (AMD EPYC).", "Together these used 1.9 vCPU-hours.", "Its runs, timed or not, include those on its pure end members."]}}